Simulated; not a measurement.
{"formula": "Ca5Cu6O12", "space_group": "P2/c", "property": "band gap and magnetic moments under pressure", "method": {"name": "r²SCAN, from cells of slightly less and more volume with the shape and atoms relaxed, at 0 K", "program": "dft", "known_error": "In our tests of r²SCAN on nine mostly stiff crystals without moments, the gap's dE/d ln V was on average 1.0 eV from the measured one and its dE/dP 7 meV per GPa, though a soft crystal's error per GPa can be many times that, and those tests say nothing of a magnet's slopes."}, "notes": ["The remaining notes are on the crystal's structure and ground state.", "r²SCAN can choose the wrong magnetic order, or give one to a crystal that really has none."], "caution": "Some of these results are doubtful; see the notes after them.", "values": {"gap_slope_with_pressure_meV_per_GPa": 0.1, "gap_slope_with_log_volume_eV": -0.01, "least_direct_gap_slope_with_log_volume_eV": -0.1, "log_moment_slope_with_log_volume": 0.03, "hydrostatic_bulk_modulus_GPa": 109}, "structure": {"cell": {"a": 5.434, "b": 6.354, "c": 16.799, "beta": 104.76}, "sites": [["Ca", "2e", 0, 0.26, 0.25], ["Ca", "4g", 0.005, 0.2505, 0.452], ["Ca", "4g", 0.0126, 0.2443, 0.8545], ["Cu", "2b", 0.5, 0.5, 0], ["Cu", "2f", 0.5, 0.018, 0.25], ["Cu", "4g", 0.4929, 0.0126, 0.082], ["Cu", "4g", 0.494, 0.4828, 0.6655], ["O", "4g", 0.2485, 0.4407, 0.5649], ["O", "4g", 0.2513, 0.0613, 0.9771], ["O", "4g", 0.2524, 0.0496, 0.1527], ["O", "4g", 0.2637, 0.4568, 0.3929], ["O", "4g", 0.264, 0.4693, 0.7323], ["O", "4g", 0.2704, 0.0038, 0.8117]], "relaxed_in": "r²SCAN", "starting_structure": "a calculated one from the Materials Project"}, "ground_state": {"method": "r²SCAN", "program": "dft", "energy_above_hull_meV_per_atom": 14, "band_gap_eV": 0.15, "magnetic_order": "antiferromagnetic"}, "notes_on_the_results": {"notes": ["With 1% less and more volume (steps of 0.01 in ln V), and the shape and atoms relaxed, in the same magnetic order, the pressure changes by +1.11 and −1.07 GPa, which is a bulk modulus of 109 GPa. Each 1% of volume changes a by 0.22%, b by 0.59% and c by 0.20%, and the angles too.", "The r²SCAN gap changes by 0 meV when squeezed and by 0 meV when stretched, so dE/d ln V is −0.01 eV and dE/dP is 0.1 meV per GPa.", "The least direct gap changes by +1 meV when squeezed and by −1 meV when stretched, so its dE/d ln V is −0.10 eV and its dE/dP is 0.9 meV per GPa.", "The integral of the spin density's size, which is 0.19 μB per atom, changes by −0.04% when squeezed and by +0.03% when stretched, so d ln m/d ln V is 0.03.", "Its elastic constants didn't settle whether the structure is mechanically stable, and these results are for it with its symmetry kept.", "A slope of under 1 eV in the volume is within the method's error, so even its sign is unsure.", "The remaining notes are on the crystal's structure and ground state.", "Without a U, the gap in r²SCAN of a compound with moments on an open d shell can be several times too narrow."]}, "run_times": {"this_property": ["r²SCAN relaxation in a fixed cell, 7 runs (92 atoms, 36 k-points, spin-polarised): from 2.7 min (1 step) to 6.3 min (6 steps) on 16 vCPUs (AMD EPYC), summing to 34 min.", "r²SCAN single point with band energies, 3 runs (92 atoms, 36 k-points, bands at 58 k-points, spin-polarised): 4.5 to 5.0 min each on 16 vCPUs (AMD EPYC), summing to 15 min.", "Together these used 13 vCPU-hours."]}}